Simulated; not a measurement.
{"material": "amorphous C₅₃Si₄₇ at 2.223 g/cm³", "family": "covalent amorphous films", "design": {"base": "Si", "second": "C", "second_percent": 53, "third": null, "third_percent": 0, "fourth": null, "fourth_percent": 0, "packing": 85}, "method": "VASP, version 6.6.1. Learned potentials (NEP89, and with Si also a NEP fitted to PBEsol) cool six melts of 100 to 155 atoms at the design's density, with springs that keep H₂, N₂ and O₂ from forming, and with Si also keep O from bonding to C or H. Each melt is cooled at four rates, and PET-MAD anneals the lowest in energy of those with no crystallites or stacked layers, so a design can end amorphous only because it was cooled faster. r²SCAN+rVV10 (PAW, one k-point) relaxes each glass's atoms at 0 K, and gives its stresses under strains of 1.5%, in which the potential proposes how the ions follow. Directions in which it slides are pinned, which can raise a modulus and lower κ, and a cell over 1.6 times as stiff as the median is left out. On four cells, r²SCAN gives the spectrum of independent electrons, whose empty bands are raised by HSE06's shift, and a finite field gives ε∞ and the Born charges, for κ. Where those miss their sum rule by over 0.015 e an atom the field is run again, and one that stays over 0.1 is left out. The index is from that ε∞, with the spectrum's dispersion. A cell has no ε∞ where its r²SCAN gap at the field's one k-point is under 0.25 eV, or where ε∞ differs by over 1.4 times between axes, is over 20, or lies far above its own spectrum's sum. Each cell's numbers of atoms are rounded so that it has an even number of electrons. The random starts are fixed, so a design always gives the same cells, and designs a point or two apart often share some.", "check_against_measurements": {"summary": "Against measurements on deposited films, at their measured densities, this method's mean error, and its root-mean-square error in a change, were: Young's modulus 15% high and 31% (9 cases, and 4 with no value); index 31% high and 76% (10 cases, and 7 with no value); dielectric constant κ 4% low and 23% (13 cases, and 1 with no value). Over amorphous materials of all sorts, they were 1% high and 2% for 50 bond lengths, and 1% high and 13% for 53 coordination numbers. The index did no better than predicting no change. No formation energy or thermal conductivity was compared.", "properties": {"Young's modulus": {"bar": "missed, with an error in a change of 31%, against a bar of 22% and 143% for predicting no change", "least_change_taken_as_resolved": "37%"}, "dielectric constant κ": {"bar": "missed, with an error in a change of 23%, against a bar of 15% and 40% for predicting no change", "least_change_taken_as_resolved": "27%"}, "mean bond length": {"bar": "missed, with an error in a change of 2.7% among films, against a bar of 2% and 22% for predicting no change", "least_change_taken_as_resolved": "4%"}, "mean coordination number": {"bar": "missed, with an error in a change of 13% (15% among films), against a bar of 10% and 69% for predicting no change", "least_change_taken_as_resolved": "17%"}}, "failed": {"refractive index": "an error in a change of 76%, against a bar of 3.5% and 18% for predicting no change"}}, "no_result": "Too few cells gave a relaxed glass. At this density 5 of the 6 melts ended with a large hole, or with no network that runs through the cell in all three directions, and are left out.", "run_times": ["melt and quenches on learned NEPs in LAMMPS, and an anneal on PET-MAD-S 1.6, 6 runs (100 atoms): 2,406 to 2,757 s each on 4 vCPUs (Intel Xeon).", "r²SCAN+rVV10 relaxation in VASP (100 atoms): 1,342 s on 16 vCPUs (Intel Xeon).", "r²SCAN response to a field in VASP (100 atoms): 941 s on 16 vCPUs (Intel Xeon).", "r²SCAN response to a field in VASP (again, by damped steps, as the Born charges had missed their sum rule) (100 atoms): 2,193 s on 16 vCPUs (Intel Xeon).", "r²SCAN+rVV10 force constants in VASP (100 atoms): 670 s on 16 vCPUs (Intel Xeon).", "r²SCAN+rVV10 elastic constants in VASP (100 atoms): 2,301 s on 16 vCPUs (AMD EPYC).", "HSE06 levels in VASP (100 atoms): 88 s on 16 vCPUs (AMD EPYC).", "r²SCAN optical spectrum in VASP (100 atoms): 317 s on 16 vCPUs (AMD EPYC)."]}